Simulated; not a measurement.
{"formula": "Ba2GaSnAs", "space_group": "P2_1/m", "property": "surface energy and work function", "of": {"face": "(0 0 1)", "termination": "Ba, with Sn at 0.98 Å beneath it as cut"}, "method": {"name": "r²SCAN+rVV10 on a slab", "program": "dft", "known_error": "In our r²SCAN tests, work functions were 0.2 eV too low on average and up to 0.7 (37 faces of 16 crystals), and five elements' mean surface energies within 21% of measurement; compounds' are untested."}, "notes": ["The surface stress is rough: in our test on one face of a metal, it went from 0.8 to 1.9 N/m with the mesh and the thickness.", "The cut breaks 10.9 Ba–Sn (3.69 Å) bonds per nm², for the two new faces together.", "The slab is bare and stoichiometric. A learned potential (PET-OMat) chose its cut and starting positions, from which r²SCAN+rVV10 relaxed it. A reconstruction may have been missed, and no other thickness was tried.", "The values leave out spin–orbit coupling."], "caution": "The crystal's structure or ground state is in some doubt; see the notes after the results.", "values": {"surface_energy_J_per_m2": 0.59, "work_function_eV": 2.24, "tensile_surface_stress_averaged_over_directions_N_per_m": 0.3, "outer_atoms_move_out_from_slab_middle_A": {"Ba": -0.18}}, "structure": {"cell": {"a": 7.931, "b": 4.608, "c": 10.139, "beta": 107.24}, "sites": [["Ba", "2e", 0.1972, 0.25, 0.4019], ["Ba", "2e", 0.238, 0.25, 0.9672], ["Ga", "2e", 0.516, 0.25, 0.7381], ["Sn", "2e", 0.6724, 0.25, 0.3004], ["As", "2e", 0.8292, 0.25, 0.8263]], "relaxed_in": "r²SCAN+rVV10", "starting_structure": "a calculated one from the Alexandria database", "slab": {"atoms": 20, "thickness_A": 19.4, "surface_cell": {"a": 4.61, "b": 7.93, "gamma": 90.0}}}, "ground_state": {"method": "r²SCAN+rVV10", "program": "dft", "energy_above_hull_meV_per_atom": 38, "magnetic_order": "none"}, "notes_on_the_results": {"notes": ["The slab has a gap of 0.18 eV, at whose middle the Fermi level is taken.", "The remaining notes are on the crystal's structure and ground state.", "The ground state's bands, in r²SCAN+rVV10, touch or overlap only slightly, and that functional can close a real gap."]}, "run_times": {"this_property": ["The learned potential PET-OMat, first guess at the structure, which DFT may not use (10 atoms): 15 s on 4 vCPUs (AMD EPYC).", "The learned potential PET-OMat, screening and relaxations of candidate slabs, 3 runs (at most 112 atoms): from 31 s (1 face) to 3.2 min (14 faces) on 16 vCPUs, summing to 4.5 min.", "r²SCAN+rVV10 relaxation in a fixed cell, 3 runs (20 atoms, cell with vacuum): from 31 s (32 k-points, 5 steps) to 68 s (32 k-points, 4 steps) on 16 vCPUs, summing to 2.2 min.", "r²SCAN+rVV10 single point, 6 runs: from 15 s (10 atoms, 588 k-points) to 22 s (20 atoms, 84 k-points, cell with vacuum) on 16 vCPUs (AMD EPYC), summing to 1.8 min.", "r²SCAN+rVV10 single point with band energies, 2 runs (20 atoms, cell with vacuum): 79 s (60 k-points, bands at 18 k-points) and 86 s (84 k-points, bands at 22 k-points) on 16 vCPUs (Intel Xeon).", "Together these used 3.0 vCPU-hours.", "These runs were for 3 cuts of its faces together."]}}